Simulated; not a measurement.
{"formula": "Ba7Ge6", "space_group": "Pnma", "property": "surface energy and work function", "of": {"face": "(1 2 1)", "termination": "Ba (out of BaGe), with Ba at 0.23 Å, half a plane of Ba4Ge4 at 1.33 Å, Ba3Ge at 1.63 Å, Ge at 2.62 Å, Ge (out of BaGe) at 2.75 Å and Ba at 2.99 Å beneath it as cut"}, "method": {"name": "r²SCAN on a slab", "program": "dft", "known_error": "In our r²SCAN tests, work functions were 0.2 eV too low on average and up to 0.7 (37 faces of 16 crystals), and five elements' mean surface energies within 21% of measurement; compounds' are untested."}, "notes": ["The surface stress is rough: in our test on one face of a metal, it went from 0.8 to 1.9 N/m with the mesh and the thickness.", "The cut isn't flat, but goes round some atoms.", "The slab is bare and stoichiometric. A learned potential (PET-OMat) chose its cut and starting positions, from which r²SCAN relaxed it, with its middle held. A reconstruction may have been missed, and no other thickness was tried."], "values": {"surface_energy_J_per_m2": 0.57, "work_function_eV": 1.91, "tensile_surface_stress_averaged_over_directions_N_per_m": 0.6, "outer_atoms_move_out_from_slab_middle_A": {"Ba": -0.11}}, "structure": {"cell": {"a": 8.187, "b": 24.761, "c": 9.043}, "sites": [["Ba", "4c", 0.215, 0.25, 0.0329], ["Ba", "8d", 0.0412, 0.1619, 0.6822], ["Ba", "8d", 0.1142, 0.6411, 0.8134], ["Ba", "8d", 0.1569, 0.5186, 0.1775], ["Ge", "4c", 0.1175, 0.25, 0.388], ["Ge", "4c", 0.3353, 0.25, 0.5828], ["Ge", "8d", 0.0064, 0.55, 0.5339], ["Ge", "8d", 0.216, 0.0951, 0.9759]], "relaxed_in": "r²SCAN", "starting_structure": "a calculated one from the Materials Project", "slab": {"atoms": 104, "thickness_A": 10.9, "surface_cell": {"a": 12.2, "b": 27.6, "gamma": 92.5}}}, "ground_state": {"method": "r²SCAN", "program": "dft", "energy_above_hull_meV_per_atom": 10, "magnetic_order": "none"}, "notes_on_the_results": {"notes": ["The cut breaks 14.3 Ba–Ge (3.28 to 3.87 Å) and 13.7 Ba–Ba (3.96 to 4.49 Å) bonds per nm², besides 3.0 Ba–Ge (4.16 to 4.19 Å) contacts, for the two new faces together.", "Another cut of this face gives 0.62 J/m²."]}, "run_times": {"this_property": ["The learned potential PET-OMat, first guess at the structure, which DFT may not use (52 atoms): 11 s on 4 vCPUs (Intel Xeon).", "The learned potential PET-OMat, screening and relaxations of candidate slabs, 3 runs (at most 112 atoms): from 67 s (1 face) to 10 min (12 faces) on 16 vCPUs, summing to 13 min.", "r²SCAN relaxation in a fixed cell, 6 runs (cell with vacuum): from 2.9 min (52 atoms, 20 k-points, 7 steps) to 21 min (104 atoms, 10 k-points, 17 steps) on 16 vCPUs (AMD EPYC), summing to 45 min.", "r²SCAN single point, 10 runs: from 82 s (52 atoms, 126 k-points) to 5.9 min (104 atoms, 21 k-points, cell with vacuum) on 16 vCPUs (AMD EPYC), summing to 33 min.", "Together these used 24 vCPU-hours.", "These runs were for 6 cuts of its faces together."]}}